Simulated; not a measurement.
{"formula": "La5YN6", "space_group": "C2/m", "property": "effective masses", "method": {"name": "r²SCAN without spin–orbit coupling or phonons, as the bare bands' conductivity masses, averaged over each edge's carriers at 300 K", "program": "The DFT code and BoltzTraP2 26.3.1"}, "notes": ["A carrier's mass is the harmonic mean over directions.", "The distance to the next band is the least at one k-point, among the states within 0.1 eV of the edge.", "Coordinates of k are in the reciprocal axes of the conventional cell."], "caution": "Some of these results are doubtful; see the notes after them.", "structure": {"cell": {"a": 6.42, "b": 11.121, "c": 6.408, "beta": 109.45}, "sites": [["La", "2a", 0, 0, 0], ["La", "4g", 0, 0.3361, 0], ["La", "4h", 0, 0.1673, 0.5], ["Y", "2d", 0, 0.5, 0.5], ["N", "4i", 0.2609, 0, 0.7464], ["N", "8j", 0.2417, 0.3397, 0.7436]], "relaxed_in": "r²SCAN", "starting_structure": "a calculated one from the Alexandria database"}, "values": {"electron_mass_mₑ": 0.26, "electron_masses_by_direction_mₑ": {"at 2° from [101]": 0.24, "along b": 0.25, "at 2° from [10−1]": 0.3}, "electron_density_of_states_mass_mₑ": 0.61, "effective_density_of_conduction_states_at_300_K_per_cm3": 1.2e+19, "conduction_bottom_at": "zone-boundary point k = (0, 1, 0)", "distance_to_the_next_conduction_band_eV": 0.98, "hole_mass_mₑ": 0.7, "hole_masses_by_direction_mₑ": {"along [10−1]": 0.29, "along b": 2.3, "along [101]": 2.3}, "hole_density_of_states_mass_mₑ": 1.5, "effective_density_of_valence_states_at_300_K_per_cm3": 4.6e+19, "valence_top_at": "zone-boundary point k = (0, 1, 0)", "distance_to_the_next_valence_band_eV": 0.01}, "ground_state": {"method": "r²SCAN", "program": "dft", "energy_above_hull_meV_per_atom": 36, "magnetic_order": "none"}, "notes_on_the_results": {"notes": ["HSE06 puts the conduction bottom at zone-boundary point k = (0.5, 0.5, −0.5), so the electrons' masses may differ from these.", "HSE06 puts the valence top at zone-boundary point k = (0.5, 0.5, −0.5), so the holes' masses may differ from these.", "The gap of these bands, 0.31 eV, is well under HSE06's with spin–orbit coupling, 0.74, so a light band's mass is probably too light.", "The remaining notes are on the crystal's structure and ground state.", "In r²SCAN, a gap as narrow as this crystal's is often half the real one, or less."], "on_the_method": {"known_error": "These bands' gap is far from HSE06's, which our tests don't cover, and a light band's mass can then be off by a factor of two or more."}}, "run_times": {"this_property": ["r²SCAN single point with band energies, 5 runs (12 atoms, 5×5×5 k-mesh): from 14 s (bands at 88 k-points) to 18 s (bands at 320 k-points) on 16 vCPUs (AMD EPYC), summing to 78 s.", "BoltzTraP2, band interpolation and Boltzmann transport (12 atoms, 5 bands, 582 irreducible k-points): 10 s on 4 vCPUs (Intel Xeon).", "Together these used 21 vCPU-minutes."]}}